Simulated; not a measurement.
{"material": "amorphous Al₇₃Si₂₇ oxide", "family": "silicate glasses and oxynitrides", "design": {"base": "Al", "second": "Si", "second_percent": 27, "third": null, "third_percent": 0, "fourth": null, "fourth_percent": 0, "nitrogen": 0}, "nominal_atomic_percent": {"Al": 27.7, "O": 62.05, "Si": 10.25}, "method": "One cell of this glass, which learned potentials quenched from the melt and DFT then relaxed. One cell's values scatter about the glass's. Springs kept the hot anions from pairing. So fast a quench leaves more disorder than a real glass has, and the composition may really crystallise or unmix. VASP then calculated the cells in r²SCAN+rVV10 at one k-point, without spin. A cell counts as relaxed if no force is over 0.15 eV/Å. A learned potential proposes how the ions follow a strain or a field, and directions in which it slides are pinned. That can leave one cell's modulus a fifth too high. The moduli are Voigt's averages, an upper bound. Neighbours are counted within 1.32 times the cation's usual distance to its three nearest anions, and their means are over the cations. The mean bond length averages each kind of bond's median. The formation energy is from the elements' crystals and molecules, whose runs had their own cutoff and k-meshes, with no correction. The electrons' responses are plain r²SCAN's. The spectrum is of independent electrons on a finer mesh, with the empty bands raised by HSE06's shift. Tauc's line is fitted where α is 30,000 to 200,000 per cm, and no gap is given where it ends well below the cells' lowest transitions. The index is at 633 nm, from ε∞ in a finite field, with that spectrum's dispersion.", "check_against_measurements": {"summary": "Against measurements on dense films and bulk glasses of oxides and oxynitrides, this method's mean error, and its root-mean-square error in a change, were: density 1% low and 5% (45 cases); Young's modulus 18% low and 21% (29 cases); index 1% high and 3% (34 cases); dielectric constant κ 3% low and 37% (76 cases); Tauc gap 13% low and 23% (31 cases, and 1 with no value). Over amorphous materials of all sorts, they were 1% high and 2% for 50 bond lengths, and 1% high and 13% for 53 coordination numbers. No formation energy or thermal conductivity was compared.", "properties": {"density": {"bar": "met", "least_change_taken_as_resolved": "12%"}, "Young's modulus": {"bar": "missed, with an error in a change of 21% (23% among films), against a bar of 11% and 64% for predicting no change", "least_change_taken_as_resolved": "26%"}, "refractive index": {"bar": "missed, with an error in a change of 4.1% among films, against a bar of 3.5% and 19% for predicting no change", "least_change_taken_as_resolved": "7%"}, "dielectric constant κ": {"bar": "missed, with an error in a change of 37% (45% among films), against a bar of 15% and 90% for predicting no change", "least_change_taken_as_resolved": "57%"}, "Tauc gap": {"bar": "missed, with an error in a change of 23%, against a bar of 9% and 39% for predicting no change", "least_change_taken_as_resolved": "26%"}, "mean bond length": {"bar": "missed, with an error in a change of 2.7% among films, against a bar of 2% and 22% for predicting no change", "least_change_taken_as_resolved": "4%"}, "mean coordination number": {"bar": "missed, with an error in a change of 13% (15% among films), against a bar of 10% and 69% for predicting no change", "least_change_taken_as_resolved": "17%"}}}, "atoms_in_the_cell": {"Al": 28, "O": 62, "Si": 10}, "density_g_per_cm3": 2.873, "youngs_modulus_gpa": 121.486, "mean_coordination": 4.421, "mean_bond_length_angstrom": 1.768, "formation_energy_ev_per_atom": -3.125, "static_dielectric_constant": 6.76, "refractive_index": 1.611, "tauc_gap_ev": 5.707, "bulk_modulus_gpa": 92.693, "shear_modulus_gpa": 47.398, "electronic_dielectric_constant": 2.561, "hse06_gap_between_levels_at_gamma_ev": 5.11, "failures": [], "structure_from_the_learned_potential": {"cubic_cell_side_angstrom": 10.566, "positions_angstrom": {"Al": [[1.544, 4.406, 8.027], [7.323, 0.828, 1.299], [3.065, 8.873, 10.53], [2.645, 1.264, 9.408], [10.508, 2.855, 2.057], [9.992, 5.188, 10.533], [2.294, 6.772, 8.976], [7.509, 3.646, 0.96], [1.861, 0.254, 1.716], [7.384, 6.157, 7.537], [5.149, 8.115, 8.192], [1.461, 9.86, 7.955], [1.947, 5.337, 0.576], [8.1, 4.353, 3.607], [8.305, 8.592, 8.704], [7.985, 0.819, 8.919], [1.407, 6.343, 3.512], [10.275, 10.531, 0.091], [2.915, 4.15, 5.249], [7.314, 6.539, 1.423], [10.327, 7.807, 0.726], [3.906, 6.862, 1.671], [0.424, 1.919, 7.773], [9.906, 10.118, 6.45], [3.263, 1.214, 3.947], [3.628, 1.35, 6.596], [4.613, 2.367, 1.181], [10.493, 7.119, 6.771]], "O": [[5.857, 10.471, 1.074], [6.597, 7.997, 0.83], [8.148, 6.106, 3.148], [8.961, 6.526, 0.615], [4.335, 3.977, 1.768], [4.862, 2.214, 7.334], [4.084, 4.787, 4.255], [6.785, 9.889, 4.824], [2.298, 10.303, 3.484], [3.985, 6.755, 8.103], [9.534, 8.878, 10.04], [5.862, 5.804, 6.679], [1.853, 2.634, 8.531], [1.236, 6.213, 7.535], [2.802, 0.075, 0.201], [0.702, 0.609, 6.698], [7.063, 9.821, 9.422], [6.412, 2.323, 1.202], [8.501, 8.55, 3.281], [1.34, 4.925, 4.657], [8.907, 7.185, 7.574], [0.495, 1.33, 1.32], [8.791, 3.428, 2.227], [8.691, 10.156, 7.735], [9.21, 4.229, 4.921], [0.416, 8.79, 6.949], [8.7, 3.831, 10.252], [8.663, 0.837, 0.07], [2.423, 4.987, 9.481], [9.254, 2.165, 8.214], [4.226, 2.163, 9.958], [3.398, 8.58, 1.922], [3.253, 4.578, 6.918], [6.762, 7.492, 8.548], [10.399, 4.493, 8.825], [0.72, 0.469, 9.212], [5.169, 9.116, 6.793], [6.778, 2.109, 9.05], [5.19, 4.34, 8.743], [0.746, 6.551, 10.451], [6.679, 5.086, 0.84], [3.419, 1.539, 2.254], [0.724, 9.374, 1.149], [8.049, 0.526, 2.797], [0.596, 3.393, 6.528], [4.378, 0.476, 5.197], [4.503, 8.779, 4.206], [3.271, 7.021, 0.053], [2.117, 8.574, 9.02], [4.717, 8.965, 9.743], [0.466, 2.724, 3.74], [2.47, 5.895, 2.174], [2.873, 2.353, 5.247], [7.963, 4.545, 7.753], [0.003, 7.046, 2.601], [0.566, 4.246, 1.064], [9.362, 10.349, 4.89], [2.987, 0.312, 7.872], [9.983, 6.96, 5.061], [5.286, 6.33, 2.553], [2.166, 7.714, 4.214], [6.43, 4.017, 3.515]], "Si": [[3.054, 8.819, 3.518], [5.321, 2.717, 8.767], [5.288, 9.642, 5.308], [9.289, 7.192, 3.635], [0.157, 3.726, 4.971], [8.954, 3.722, 8.642], [8.149, 10.011, 3.942], [4.606, 5.31, 7.561], [6.085, 9.277, 0.051], [5.083, 4.746, 3.001]]}}, "structure_relaxed_by_dft": {"cubic_cell_side_angstrom": 10.545, "positions_angstrom": {"Al": [[1.542, 4.396, 8.014], [7.313, 0.838, 1.28], [3.059, 8.859, 10.509], [2.649, 1.262, 9.39], [10.485, 2.845, 2.049], [9.976, 5.181, 10.515], [2.285, 6.76, 8.962], [7.49, 3.652, 0.956], [1.852, 0.247, 1.715], [7.367, 6.149, 7.529], [5.135, 8.107, 8.18], [1.461, 9.836, 7.934], [1.962, 5.318, 0.583], [8.077, 4.328, 3.611], [8.284, 8.577, 8.69], [7.974, 0.819, 8.886], [1.412, 6.325, 3.509], [10.253, 10.508, 0.088], [2.906, 4.132, 5.245], [7.282, 6.528, 1.429], [10.301, 7.79, 0.726], [3.916, 6.857, 1.665], [0.428, 1.904, 7.771], [9.891, 10.093, 6.426], [3.253, 1.215, 3.94], [3.632, 1.336, 6.577], [4.602, 2.365, 1.174], [10.469, 7.099, 6.759]], "O": [[5.836, 10.462, 1.082], [6.564, 7.987, 0.846], [8.12, 6.078, 3.146], [8.938, 6.511, 0.621], [4.315, 3.982, 1.742], [4.847, 2.228, 7.308], [4.067, 4.771, 4.241], [6.782, 9.847, 4.783], [2.284, 10.289, 3.486], [3.971, 6.755, 8.085], [9.51, 8.858, 10.021], [5.852, 5.807, 6.655], [1.845, 2.63, 8.539], [1.231, 6.2, 7.524], [2.793, 0.076, 0.201], [0.708, 0.608, 6.677], [7.048, 9.809, 9.408], [6.396, 2.329, 1.192], [8.493, 8.527, 3.228], [1.334, 4.912, 4.65], [8.887, 7.172, 7.569], [0.492, 1.325, 1.311], [8.772, 3.422, 2.223], [8.67, 10.129, 7.707], [9.184, 4.197, 4.924], [0.419, 8.766, 6.933], [8.686, 3.821, 10.236], [8.65, 0.84, 0.061], [2.425, 4.98, 9.463], [9.239, 2.158, 8.193], [4.223, 2.16, 9.934], [3.386, 8.569, 1.925], [3.243, 4.572, 6.907], [6.743, 7.477, 8.548], [10.38, 4.488, 8.811], [0.712, 0.461, 9.185], [5.185, 9.113, 6.785], [6.771, 2.108, 9.018], [5.18, 4.347, 8.73], [0.753, 6.536, 10.442], [6.651, 5.084, 0.82], [3.423, 1.536, 2.249], [0.714, 9.349, 1.16], [8.047, 0.538, 2.774], [0.607, 3.384, 6.523], [4.382, 0.475, 5.172], [4.482, 8.737, 4.212], [3.276, 7.011, 0.053], [2.105, 8.559, 9.009], [4.702, 8.961, 9.719], [0.469, 2.709, 3.731], [2.478, 5.901, 2.177], [2.865, 2.343, 5.245], [7.942, 4.538, 7.735], [0.007, 7.004, 2.595], [0.572, 4.23, 1.066], [9.357, 10.309, 4.862], [2.99, 0.308, 7.858], [9.934, 6.943, 5.06], [5.29, 6.321, 2.556], [2.13, 7.71, 4.227], [6.41, 3.99, 3.501]], "Si": [[3.033, 8.801, 3.525], [5.313, 2.722, 8.743], [5.289, 9.617, 5.288], [9.266, 7.166, 3.621], [0.159, 3.708, 4.968], [8.933, 3.713, 8.624], [8.147, 9.984, 3.904], [4.594, 5.312, 7.542], [6.065, 9.267, 0.056], [5.068, 4.733, 2.989]]}}, "run_times": ["melt and quench on the learned potential PET-MAD-S 1.6 (with VASP's single points, to correct its pressure), 6 runs (100 to 103 atoms): 4,038 to 7,303 s each on 4 vCPUs (AMD EPYC, Intel Xeon).", "r²SCAN+rVV10 relaxation in VASP, 6 runs (100 to 103 atoms): 165 to 391 s each on 16 vCPUs (AMD EPYC, Intel Xeon).", "r²SCAN response to a field in VASP, 4 runs (100 to 103 atoms): 762 to 1,053 s each on 16 vCPUs (AMD EPYC).", "r²SCAN response to a field in VASP (again, by damped steps, as the Born charges had missed their sum rule) (100 atoms): 676 s on 16 vCPUs (Intel Xeon).", "r²SCAN+rVV10 force constants in VASP, 4 runs (100 to 103 atoms): 346 to 678 s each on 16 vCPUs (AMD EPYC, Intel Xeon).", "r²SCAN+rVV10 elastic constants in VASP, 6 runs (100 to 103 atoms): 517 to 899 s each on 16 vCPUs (AMD EPYC, Intel Xeon).", "HSE06 levels in VASP, 4 runs (100 to 103 atoms): 101 to 207 s each on 16 vCPUs (AMD EPYC, Intel Xeon).", "r²SCAN optical spectrum in VASP, 4 runs (100 to 103 atoms): 263 to 502 s each on 16 vCPUs (AMD EPYC, Intel Xeon)."]}